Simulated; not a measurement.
{"formula": "CsTlGeO4", "space_group": "P2_1/m", "property": "refractive index and optical absorption", "method": {"name": "r²SCAN by independent particles, moved to HSE06's gap, without excitons, local fields, phonons or spin–orbit coupling", "program": "dft", "known_error": "In our tests on 54 crystals with direct gaps over 1.2 eV, it missed the refractive index measured below the gap by 3% on average, while Abbe numbers were about a quarter too high, and absorption near the edge was often only half the measured."}, "notes": ["If p, d or f levels of Tl form a band edge, spin–orbit coupling mixes them, which can brighten a weak or forbidden transition, though not one that parity forbids, and can shrink the spread between polarisations.", "The onsets share the error of HSE06's gap. In our tests on 31 oxides and halides of Zn, Cd, Ga, In, Ge, Sn or Sb, HSE06's gap was nearly always narrower than the measured one, by 0.55 eV on average.", "The remaining notes are on the crystal's structure and ground state.", "The gap in r²SCAN is typically 20 to 30% too narrow, by our tests."], "values": {"refractive_index_at_long_wavelengths": 1.88, "electronic_permittivity": 3.53, "refractive_index_at_589_nm": 1.95, "refractive_index_at_589_nm_by_polarisation": {"at 31° from c": 1.88, "along b": 1.94, "at 12° from a": 2.01}, "birefringence_at_long_wavelengths": 0.114, "birefringence_at_589_nm": 0.129, "abbe_number": 14, "onset_of_direct_absorption_at_1_per_μm_eV": 2.87, "onset_above_band_gap_eV": 0.09, "onset_of_direct_absorption_at_10_per_μm_eV": 3.95, "direct_absorption_at_589_nm_per_μm": 0, "efficiency_of_an_ideal_solar_cell_0.5_μm_thick_by_direct_absorption_percent": 5.8}, "structure": {"cell": {"a": 5.685, "b": 5.934, "c": 8.028, "beta": 108.91}, "sites": [["Cs", "2e", 0.2009, 0.25, 0.4369], ["Tl", "2e", 0.2978, 0.25, 0.9592], ["Ge", "2e", 0.7538, 0.25, 0.8512], ["O", "2e", 0.9283, 0.25, 0.7083], ["O", "2e", 0.9798, 0.25, 0.0602], ["O", "4f", 0.4652, 0.5267, 0.1683]], "relaxed_in": "r²SCAN", "starting_structure": "a calculated one from the Alexandria database"}, "ground_state": {"method": "r²SCAN", "program": "dft", "energy_above_hull_meV_per_atom": 50, "magnetic_order": "none"}, "notes_on_the_results": {"notes": ["Every transition is moved up by 1.02 eV, which makes the least direct gap 2.81 eV, as in HSE06. The band gap in HSE06 is 2.79 eV, and without phonons nothing is absorbed between the two.", "The transition across r²SCAN's least direct gap, at Γ, is weak: its Kane energy 2|p|²/m is 0.54 eV, as a mean over polarisations. The first transition at that point whose mean Kane energy is 1 eV or more lies 1.09 eV higher.", "Some polarisation reaches 1 per μm at 2.82 eV, and at 3.58 eV all of them do, a spread of 0.77 eV. The first polarisation lies along b and the last at 13° from a, 90° apart.", "Up to 10 eV, the mean ε₂, smoothed by 0.1 eV, has peaks of 2.2 at 4.9 eV, 1.8 at 6.4 eV and 2.5 at 8.3 eV.", "Sunlight (AM1.5G) offers 3.2 mA/cm² above the band gap of 2.79 eV, of which a film 500 nm thick on a mirror, with no reflection at its front, absorbs 2.5. With only the radiative loss of a perfect absorber with that gap, a film's efficiency would be 5.8%."]}, "run_times": {"this_property": ["HSE06 single point with band energies (14 atoms, 36 k-points, bands at 4 k-points): 39 s on 16 vCPUs (Intel Xeon).", "r²SCAN single point with independent-particle optics (14 atoms, 72 k-points, 36-point k-mesh for the optics, 111 bands, k·p interpolation between the k-points): 37 s on 4 vCPUs (Intel Xeon).", "r²SCAN single point with independent-particle optics (14 atoms, 72 k-points, 1 k-point for the optics, 23 empty bands): 41 s on 4 vCPUs (Intel Xeon).", "Together these used 16 vCPU-minutes."]}}